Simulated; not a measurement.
{"formula": "SrMn(PO4)2", "space_group": "P-1", "property": "orbital make-up of the electronic states", "method": {"name": "r²SCAN+U (U = 1.7 eV on Mn), with Löwdin's projections of the states", "program": "our DFT code", "known_error": "In our tests on eleven compounds of Cr to Ni, VASP's U, which acts on other orbitals than our DFT code's, gave the d states 1 to 9 points more of the valence edge, in one made the lowest empty state another band's, and moved the d states' centre up by up to 0.4 eV and the anion's p down by up to 0.6 in the five where those were compared, while another choice of orbitals often changes a share by 10 to 60% of itself."}, "notes": ["Our DFT code projects the states on free atoms' orbitals, made orthogonal by Löwdin's method, and our own script averages over energy, so counts and shares are approximate.", "A shell's centre is the mean energy of the middle 80% of its filled states, over all its element's atoms, and its marks are the means around their 10% and 90% points. Its count includes its share of the bonds, so a formally empty shell has one too.", "What a shell has below the lowest energy that is counted, as in the 2s bands of N, O and F, is left out, so its count can be short.", "Energies are from the valence-band top, and states are counted down to −12 eV. A shell may have gaps between its marks, so its centre is a mean and needn't be a level. Weight in a distant band can pull a mark far out, and the centre too.", "The U lowers the filled states of the shell that it acts on and raises the empty ones, so these figures depend on its size.", "The shares of the highest filled and the lowest empty state are means over any states that are degenerate with them. Those within 0.3 eV can differ, since a flatter band nearby can outweigh that state.", "The rest of the states lies in shells that aren't named, such as most elements' outer s, or in no orbital, as between the atoms. Most metals' empty p shells aren't projected on, so their neighbours' counts and shares take in part of that weight.", "The empty d shell of Sr is projected on for the shares, and not for the counts.", "The d shell of Sr is wide enough to take in part of the neighbours' states, so its weight in the filled states can be too high.", "The remaining notes are on the crystal's structure and ground state.", "In our tests on oxides, the gap in r²SCAN with a U missed measured ones by 0.5 eV on average, and was about as often too wide as too narrow.", "r²SCAN+U can choose the wrong magnetic order, or give one to a crystal that really has none."], "caution": "The crystal's structure or ground state is in some doubt; see the notes after the results.", "values": {"filled_shells": {"Mn 3d": {"electrons_per_atom": 4.8, "centre_eV": -4.59, "lower_mark_eV": -7.1, "upper_mark_eV": -1.9}, "P 3p": {"electrons_per_atom": 1.0, "centre_eV": -5.38, "lower_mark_eV": -7.1, "upper_mark_eV": -2.6}, "O 2p": {"electrons_per_atom": 5.0, "centre_eV": -3.28, "lower_mark_eV": -6.9, "upper_mark_eV": -0.9}}, "shares_within_0.3_eV_of_the_valence_band_top_percent": {"O 2p": 96, "Mn 3d": 1, "Sr 4d": 1, "P 3p": 1, "the rest": 1}, "shares_within_0.3_eV_of_the_conduction_band_bottom_percent": {"O 2p": 47, "Mn 3d": 46, "P 3p": 1, "the rest": 5}, "shares_of_the_highest_filled_state_percent": {"O 2p": 97, "Mn 3d": 1, "the rest": 1}, "shares_of_the_lowest_empty_state_percent": {"Mn 3d": 49, "O 2p": 43, "P 3p": 1, "the rest": 7}, "other_spins_edge_below_the_valence_band_top_eV": 0.05, "other_spins_edge_above_the_conduction_band_bottom_eV": 1.42, "top_and_bottom_have_opposite_spins": false}, "structure": {"cell": {"a": 5.43, "b": 6.802, "c": 8.954, "alpha": 109.1, "beta": 99.92, "gamma": 98.91}, "sites": [["Sr", "2i", 0.2825, 0.2519, 0.0404], ["Mn", "2i", 0.3489, 0.6533, 0.438], ["P", "2i", 0.1338, 0.4655, 0.6927], ["P", "2i", 0.3795, 0.9546, 0.2465], ["O", "2i", 0.0452, 0.7489, 0.4372], ["O", "2i", 0.0784, 0.4029, 0.3002], ["O", "2i", 0.1258, 0.9389, 0.1388], ["O", "2i", 0.2561, 0.476, 0.8588], ["O", "2i", 0.3583, 0.5316, 0.614], ["O", "2i", 0.3887, 0.7307, 0.2642], ["O", "2i", 0.4024, -0.0174, 0.8243], ["O", "2i", 0.4029, 0.1188, 0.4201]], "relaxed_in": "r²SCAN+U (U = 1.7 eV on Mn)", "starting_structure": "a calculated one from the Materials Project"}, "ground_state": {"method": "r²SCAN+U", "program": "our DFT code", "energy_above_hull_meV_per_atom": 100, "magnetic_order": "ferromagnetic", "kind_of_order_is_decided_in_this_method": false}, "notes_on_the_results": {"notes": ["The remaining notes are on the crystal's structure and ground state.", "The crystal's relaxation moved far from the starting structure.", "The crystal lies 100 meV per atom above another structure of this formula, one from OQMD in space group C2/m.", "The magnetic order is undecided, since the lowest states are too close to rank with confidence."]}, "run_times": {"this_property": ["Our DFT code, r²SCAN+U single point with density of states, 2 runs (24 atoms, 60 k-points, 693-point k-mesh for the density of states, spin-polarised): 2.0 to 3.0 min each on 16 vCPUs.", "Of these, the runs added for the analysis of the shells (methods run: r²SCAN+U) used 33 vCPU-minutes.", "Of these, the runs added for the analysis of the band edges (methods run: r²SCAN+U) used 47 vCPU-minutes.", "A calculation may also rest on runs that weren't added for it."]}}